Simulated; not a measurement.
{"material": "Al₃Sc(111) on RuB₂(110) (ruthenium diboride structure)", "family": "metal films on ceramics with which they would react", "design": {"metal": "Al3Sc(111)", "substrate": "RuB2(110)"}, "interface": "Al₃Sc(111) on RuB₂(110) (ruthenium diboride structure)", "metal_structure": "L1₂", "model": "A clean film on a clean face, at 0 K. It is strained to a common cell with at least six of its atoms to a layer, and never to a smaller one or a multiple of that, even where the two lattices match, so it usually meets the face at many different sites. The work of adhesion is the work to part them, or twice the metal's surface energy if that is less. The contact angle follows from it by the Young–Dupré equation.", "method": "r²SCAN+rVV10 with PAW at 450 eV, in the DFT code. The learned potential PET-MAD searched for the face's reconstruction and the film's placing, and DFT relaxed the lowest that it found, with the ceramic's lower half held and the film's outer layers rigid. There is no dipole correction. Each material's crystal and surface energy, and an insulator's band edges, were calculated once beforehand, and aren't among this design's timed runs.", "check_against_measurements": {"summary": "This method failed its check. On 45 pairs that would react, changes in the work of adhesion were 1.3 J/m² from those of liquid drops, mostly read at second hand, where 0.45 was allowed and predicting none gives 0.94. Under half of the large changes had the right sign. The drops' works were divided by 0.78, for temperature. A real drop lies on the products of its reaction, while this film lies on the unreacted crystal. The angle was not scored, and the height and any barrier are unchecked.", "properties": {}}, "warnings": ["The film is perfectly ordered, and none of its elements is let gather at a face. Its contact angle is only formal."], "work_of_adhesion_J_per_m2": 3.0, "work_to_part_J_per_m2": 3.27, "work_to_part_before_sides_relax_J_per_m2": 3.65, "work_to_part_by_PET_MAD_J_per_m2": 2.87, "given_back_as_sides_relax_J_per_m2": {"film": 0.15, "ceramic": 0.23}, "contact_angle_degrees": 0, "metal_surface_energy_J_per_m2": 1.5, "ceramic_surface_energy_mean_of_both_faces_J_per_m2": 2.53, "first_layer_above_highest_ceramic_atom_angstrom": 1.8, "first_layer_to_nearest_ceramic_atom": {"Al–B": {"least_angstrom": 2.18, "mean_angstrom": 2.31, "film_atoms": 12, "film_atoms_near_the_least": 10, "near_means_within_angstrom": 0.35}, "Al–Ru": {"least_angstrom": 2.57, "mean_angstrom": 2.7, "film_atoms": 12, "film_atoms_near_the_least": 10, "near_means_within_angstrom": 0.35}, "Sc–B": {"least_angstrom": 2.42, "mean_angstrom": 2.42, "film_atoms": 4, "film_atoms_near_the_least": 4, "near_means_within_angstrom": 0.35}, "Sc–Ru": {"least_angstrom": 2.81, "mean_angstrom": 3.0, "film_atoms": 4, "film_atoms_near_the_least": 3, "near_means_within_angstrom": 0.35}}, "in_the_top_angstrom_of_a_cell_of_the_bare_face": "4 B and 2 Ru", "area_angstrom2": 109.9, "film_principal_strains": [0.0095, -0.0559], "angle_as_laid_between_film_shortest_in_plane_bond_and_face_shortest_repeat_degrees": 28.4, "k_mesh": [5, 2, 1], "crystals": ["RuB₂ is indexed in Pmmn, with a = 2.862 Å, b = 4.634 Å, c = 4.035 Å, as DFT relaxed it. It started from the Crystallography Open Database's entry 1510818, which PET-MAD relaxed first.", "Al₃Sc is indexed in Pm-3m, with a = 4.079 Å, as DFT relaxed it. It started from the Materials Project's entry mp-2121, which PET-MAD relaxed first."], "structure_relaxed_by_PET_MAD": {"cell_angstrom": [[-5.447, 0.0, 0.0], [0.0, -20.174, 0.0], [0.0, 0.0, 28.187]], "elements": ["B", "B", "B", "B", "B", "B", "B", "B", "B", "B", "Ru", "Ru", "Ru", "Ru", "Ru", "Ru", "Ru", "Ru", "Ru", "Ru", "B", "B", "B", "B", "B", "B", "B", "B", "B", "B", "B", "B", "B", "B", "B", "B", "B", "B", "B", "B", "Ru", "Ru", "Ru", "Ru", "Ru", "Ru", "Ru", "Ru", "Ru", "Ru", "B", "B", "B", "B", "B", "B", "B", "B", "B", "B", "B", "B", "B", "B", "B", "B", "B", "B", "B", "B", "Ru", "Ru", "Ru", "Ru", "Ru", "Ru", "Ru", "Ru", "Ru", "Ru", "B", "B", "B", "B", "B", "B", "B", "B", "B", "B", "B", "B", "B", "B", "B", "B", "B", "B", "B", "B", "Ru", "Ru", "Ru", "Ru", "Ru", "Ru", "Ru", "Ru", "Ru", "Ru", "B", "B", "B", "B", "B", "B", "B", "B", "B", "B", "Al", "Al", "Al", "Al", "Al", "Al", "Al", "Al", "Al", "Al", "Al", "Al", "Sc", "Sc", "Sc", "Sc", "Al", "Al", "Al", "Al", "Al", "Al", "Al", "Al", "Al", "Al", "Al", "Al", "Sc", "Sc", "Sc", "Sc", "Al", "Al", "Al", "Al", "Al", "Al", "Al", "Al", "Al", "Al", "Al", "Al", "Sc", "Sc", "Sc", "Sc", "Al", "Al", "Al", "Al", "Al", "Al", "Al", "Al", "Al", "Al", "Al", "Al", "Sc", "Sc", "Sc", "Sc"], "positions_angstrom": [[-1.672, -14.698, 5.5], [-1.672, -10.663, 5.5], [-1.672, -6.628, 5.5], [-1.672, -2.593, 5.5], [-1.672, -18.732, 5.5], [-4.396, -13.545, 5.5], [-4.396, -9.51, 5.5], [-4.396, -5.475, 5.5], [-4.396, -1.441, 5.5], [-4.396, -17.58, 5.5], [-2.494, -12.718, 5.904], [-2.494, -8.683, 5.904], [-2.494, -4.648, 5.904], [-2.494, -0.614, 5.904], [-2.494, -16.753, 5.904], [-5.218, -15.525, 5.906], [-5.218, -11.49, 5.906], [-5.218, -7.455, 5.906], [-5.218, -3.42, 5.906], [-5.218, -19.56, 5.906], [-0.543, -13.545, 6.182], [-0.543, -9.51, 6.182], [-0.543, -5.476, 6.182], [-0.543, -1.441, 6.182], [-0.543, -17.58, 6.182], [-3.267, -14.697, 6.18], [-3.267, -10.662, 6.18], [-3.267, -6.627, 6.18], [-3.267, -2.593, 6.18], [-3.267, -18.732, 6.18], [-0.165, -14.674, 7.791], [-0.165, -10.639, 7.791], [-0.165, -6.604, 7.791], [-0.165, -2.57, 7.791], [-0.165, -18.709, 7.791], [-2.888, -13.57, 7.791], [-2.888, -9.535, 7.791], [-2.888, -5.5, 7.791], [-2.888, -1.465, 7.791], [-2.888, -17.604, 7.791], [-0.932, -12.714, 8.297], [-0.932, -8.679, 8.297], [-0.932, -4.644, 8.297], [-0.932, -0.609, 8.297], [-0.932, -16.748, 8.297], [-3.655, -15.53, 8.296], [-3.655, -11.495, 8.296], [-3.655, -7.46, 8.296], [-3.655, -3.425, 8.296], [-3.655, -19.565, 8.296], [-4.43, -13.567, 8.753], [-4.43, -9.532, 8.753], [-4.43, -5.498, 8.753], [-4.43, -1.463, 8.753], [-4.43, -17.602, 8.753], [-1.707, -14.676, 8.753], [-1.707, -10.642, 8.753], [-1.707, -6.607, 8.753], [-1.707, -2.572, 8.753], [-1.707, -18.711, 8.753], [-4.093, -14.672, 10.221], [-4.124, -10.639, 10.236], [-4.106, -6.607, 10.223], [-4.076, -2.57, 10.236], [-4.067, -18.706, 10.235], [-1.371, -13.566, 10.218], [-1.399, -9.537, 10.236], [-1.374, -5.503, 10.222], [-1.345, -1.468, 10.234], [-1.348, -17.606, 10.235], [-4.887, -12.713, 10.683], [-4.895, -8.687, 10.712], [-4.88, -4.646, 10.687], [-4.843, -0.614, 10.716], [-4.837, -16.752, 10.713], [-2.145, -15.532, 10.679], [-2.173, -11.49, 10.715], [-2.174, -7.459, 10.689], [-2.122, -3.423, 10.711], [-2.122, -19.561, 10.714], [-2.92, -13.582, 11.17], [-2.952, -9.542, 11.211], [-2.922, -5.503, 11.174], [-2.886, -1.483, 11.21], [-2.893, -17.605, 11.216], [-0.19, -14.669, 11.173], [-0.229, -10.638, 11.216], [-0.204, -6.595, 11.19], [-0.175, -2.571, 11.217], [-0.162, -18.693, 11.208], [-2.524, -14.666, 12.684], [-2.666, -10.636, 12.753], [-2.603, -6.588, 12.697], [-2.512, -2.547, 12.785], [-2.506, -18.699, 12.726], [-5.334, -13.565, 12.686], [-5.361, -9.554, 12.744], [-5.278, -5.513, 12.716], [-5.227, -1.477, 12.72], [-5.227, -17.631, 12.782], [-3.339, -12.722, 13.065], [-3.447, -8.669, 13.153], [-3.354, -4.587, 13.055], [-3.252, -0.573, 13.12], [-3.308, -16.716, 13.185], [-0.612, -15.583, 13.063], [-0.747, -11.487, 13.174], [-0.631, -7.485, 13.067], [-0.598, -3.458, 13.185], [-0.536, -19.6, 13.108], [-1.398, -13.608, 13.712], [-1.508, -9.47, 13.642], [-1.431, -5.541, 13.6], [-1.294, -1.441, 13.712], [-1.371, -17.636, 13.643], [-4.144, -14.664, 13.462], [-4.229, -10.72, 13.724], [-4.123, -6.553, 13.72], [-4.107, -2.542, 13.646], [-4.018, -18.726, 13.718], [-5.305, -22.65, 15.505], [-2.549, -37.784, 15.519], [-5.032, -32.874, 15.146], [-2.304, -27.635, 15.176], [-6.731, -20.196, 15.498], [-3.741, -35.348, 15.622], [-6.136, -30.406, 15.571], [-3.762, -25.298, 15.531], [-4.004, -20.126, 15.519], [-6.53, -35.202, 15.524], [-3.466, -30.054, 15.562], [-6.486, -25.114, 15.654], [-2.58, -22.682, 15.497], [-5.277, -37.809, 15.488], [-2.327, -32.722, 15.708], [-5.046, -27.731, 15.715], [-2.397, -24.325, 17.928], [-5.198, -19.277, 17.914], [-2.391, -34.414, 17.962], [-5.023, -29.381, 17.965], [-3.826, -21.799, 17.926], [-6.544, -36.912, 17.912], [-3.73, -31.849, 17.96], [-6.467, -26.83, 17.958], [-6.534, -21.804, 17.928], [-3.809, -36.923, 17.924], [-6.426, -31.858, 17.977], [-3.706, -26.836, 17.985], [-5.111, -24.333, 17.961], [-2.471, -19.284, 17.942], [-5.115, -34.354, 17.917], [-2.297, -29.334, 17.944], [-2.396, -20.935, 20.332], [-5.12, -36.065, 20.332], [-2.396, -31.022, 20.332], [-5.12, -25.978, 20.332], [-6.481, -23.456, 20.332], [-3.758, -38.587, 20.332], [-6.481, -33.543, 20.332], [-3.758, -28.5, 20.332], [-3.758, -23.456, 20.332], [-6.481, -38.587, 20.332], [-3.758, -33.543, 20.332], [-6.481, -28.5, 20.332], [-5.12, -20.935, 20.332], [-2.396, -36.065, 20.332], [-5.12, -31.022, 20.332], [-2.396, -25.978, 20.332], [-5.12, -22.616, 22.687], [-2.396, -37.746, 22.687], [-5.12, -32.703, 22.687], [-2.396, -27.659, 22.687], [-6.481, -20.094, 22.687], [-3.758, -35.225, 22.687], [-6.481, -30.181, 22.687], [-3.758, -25.138, 22.687], [-3.758, -20.094, 22.687], [-6.481, -35.225, 22.687], [-3.758, -30.181, 22.687], [-6.481, -25.138, 22.687], [-2.396, -22.616, 22.687], [-5.12, -37.746, 22.687], [-2.396, -32.703, 22.687], [-5.12, -27.659, 22.687]]}, "structure_relaxed_by_DFT": {"cell_angstrom": [[-5.447, 0.0, 0.0], [0.0, -20.174, 0.0], [0.0, 0.0, 28.187]], "elements": ["B", "B", "B", "B", "B", "B", "B", "B", "B", "B", "Ru", "Ru", "Ru", "Ru", "Ru", "Ru", "Ru", "Ru", "Ru", "Ru", "B", "B", "B", "B", "B", "B", "B", "B", "B", "B", "B", "B", "B", "B", "B", "B", "B", "B", "B", "B", "Ru", "Ru", "Ru", "Ru", "Ru", "Ru", "Ru", "Ru", "Ru", "Ru", "B", "B", "B", "B", "B", "B", "B", "B", "B", "B", "B", "B", "B", "B", "B", "B", "B", "B", "B", "B", "Ru", "Ru", "Ru", "Ru", "Ru", "Ru", "Ru", "Ru", "Ru", "Ru", "B", "B", "B", "B", "B", "B", "B", "B", "B", "B", "B", "B", "B", "B", "B", "B", "B", "B", "B", "B", "Ru", "Ru", "Ru", "Ru", "Ru", "Ru", "Ru", "Ru", "Ru", "Ru", "B", "B", "B", "B", "B", "B", "B", "B", "B", "B", "Al", "Al", "Al", "Al", "Al", "Al", "Al", "Al", "Al", "Al", "Al", "Al", "Sc", "Sc", "Sc", "Sc", "Al", "Al", "Al", "Al", "Al", "Al", "Al", "Al", "Al", "Al", "Al", "Al", "Sc", "Sc", "Sc", "Sc", "Al", "Al", "Al", "Al", "Al", "Al", "Al", "Al", "Al", "Al", "Al", "Al", "Sc", "Sc", "Sc", "Sc", "Al", "Al", "Al", "Al", "Al", "Al", "Al", "Al", "Al", "Al", "Al", "Al", "Sc", "Sc", "Sc", "Sc"], "positions_angstrom": [[-1.672, -14.698, 5.5], [-1.672, -10.663, 5.5], [-1.672, -6.628, 5.5], [-1.672, -2.593, 5.5], [-1.672, -18.732, 5.5], [-4.396, -13.545, 5.5], [-4.396, -9.51, 5.5], [-4.396, -5.475, 5.5], [-4.396, -1.441, 5.5], [-4.396, -17.58, 5.5], [-2.494, -12.718, 5.904], [-2.494, -8.683, 5.904], [-2.494, -4.648, 5.904], [-2.494, -0.614, 5.904], [-2.494, -16.753, 5.904], [-5.218, -15.525, 5.906], [-5.218, -11.49, 5.906], [-5.218, -7.455, 5.906], [-5.218, -3.42, 5.906], [-5.218, -19.56, 5.906], [-0.543, -13.545, 6.182], [-0.543, -9.51, 6.182], [-0.543, -5.476, 6.182], [-0.543, -1.441, 6.182], [-0.543, -17.58, 6.182], [-3.267, -14.697, 6.18], [-3.267, -10.662, 6.18], [-3.267, -6.627, 6.18], [-3.267, -2.593, 6.18], [-3.267, -18.732, 6.18], [-0.165, -14.674, 7.791], [-0.165, -10.639, 7.791], [-0.165, -6.604, 7.791], [-0.165, -2.57, 7.791], [-0.165, -18.709, 7.791], [-2.888, -13.57, 7.791], [-2.888, -9.535, 7.791], [-2.888, -5.5, 7.791], [-2.888, -1.465, 7.791], [-2.888, -17.604, 7.791], [-0.932, -12.714, 8.297], [-0.932, -8.679, 8.297], [-0.932, -4.644, 8.297], [-0.932, -0.609, 8.297], [-0.932, -16.748, 8.297], [-3.655, -15.53, 8.296], [-3.655, -11.495, 8.296], [-3.655, -7.46, 8.296], [-3.655, -3.425, 8.296], [-3.655, -19.565, 8.296], [-4.43, -13.567, 8.753], [-4.43, -9.532, 8.753], [-4.43, -5.498, 8.753], [-4.43, -1.463, 8.753], [-4.43, -17.602, 8.753], [-1.707, -14.676, 8.753], [-1.707, -10.642, 8.753], [-1.707, -6.607, 8.753], [-1.707, -2.572, 8.753], [-1.707, -18.711, 8.753], [-4.095, -14.662, 10.22], [-4.109, -10.632, 10.236], [-4.106, -6.603, 10.223], [-4.083, -2.565, 10.235], [-4.067, -18.702, 10.232], [-1.378, -13.569, 10.22], [-1.387, -9.542, 10.239], [-1.375, -5.512, 10.225], [-1.346, -1.471, 10.232], [-1.356, -17.609, 10.234], [-4.896, -12.705, 10.696], [-4.888, -8.681, 10.72], [-4.877, -4.645, 10.693], [-4.847, -0.605, 10.714], [-4.847, -16.744, 10.707], [-2.146, -15.529, 10.691], [-2.165, -11.495, 10.722], [-2.178, -7.466, 10.699], [-2.127, -3.428, 10.705], [-2.119, -19.568, 10.716], [-2.92, -13.576, 11.172], [-2.936, -9.542, 11.209], [-2.923, -5.502, 11.176], [-2.888, -1.484, 11.196], [-2.895, -17.606, 11.208], [-0.196, -14.67, 11.169], [-0.213, -10.634, 11.206], [-0.2, -6.596, 11.184], [-0.175, -2.567, 11.208], [-0.162, -18.69, 11.195], [-2.508, -14.664, 12.702], [-2.597, -10.637, 12.76], [-2.585, -6.586, 12.701], [-2.513, -2.546, 12.768], [-2.496, -18.695, 12.715], [-5.316, -13.574, 12.696], [-5.299, -9.545, 12.75], [-5.254, -5.508, 12.721], [-5.226, -1.473, 12.708], [-5.228, -17.619, 12.763], [-3.346, -12.73, 13.078], [-3.361, -8.656, 13.142], [-3.317, -4.588, 13.054], [-3.23, -0.581, 13.105], [-3.297, -16.729, 13.166], [-0.571, -15.575, 13.06], [-0.649, -11.508, 13.146], [-0.619, -7.471, 13.069], [-0.587, -3.432, 13.162], [-0.502, -19.581, 13.113], [-1.387, -13.612, 13.73], [-1.425, -9.484, 13.623], [-1.403, -5.488, 13.525], [-1.292, -1.431, 13.677], [-1.366, -17.613, 13.642], [-4.12, -14.695, 13.451], [-4.148, -10.701, 13.683], [-4.106, -6.552, 13.738], [-4.099, -2.56, 13.642], [-4.014, -18.728, 13.67], [-5.273, -22.693, 15.526], [-2.52, -37.746, 15.538], [-5.024, -32.728, 15.26], [-2.298, -27.746, 15.268], [-6.698, -20.195, 15.495], [-3.721, -35.304, 15.649], [-6.265, -30.334, 15.648], [-3.762, -25.32, 15.545], [-3.975, -20.109, 15.488], [-6.483, -35.151, 15.539], [-3.563, -30.113, 15.642], [-6.485, -25.171, 15.651], [-2.553, -22.69, 15.506], [-5.25, -37.785, 15.499], [-2.318, -32.697, 15.688], [-5.034, -27.758, 15.717], [-2.408, -24.326, 17.943], [-5.195, -19.279, 17.913], [-2.377, -34.396, 17.973], [-5.05, -29.373, 18.009], [-3.812, -21.812, 17.947], [-6.529, -36.921, 17.928], [-3.733, -31.858, 17.985], [-6.464, -26.849, 17.984], [-6.546, -21.818, 17.942], [-3.814, -36.931, 17.941], [-6.44, -31.866, 17.996], [-3.724, -26.839, 18.01], [-5.124, -24.338, 17.935], [-2.469, -19.289, 17.901], [-5.1, -34.363, 17.921], [-2.326, -29.336, 17.952], [-2.398, -20.947, 20.341], [-5.121, -36.078, 20.341], [-2.398, -31.034, 20.341], [-5.121, -25.991, 20.341], [-6.483, -23.469, 20.341], [-3.76, -38.6, 20.341], [-6.483, -33.556, 20.341], [-3.76, -28.513, 20.341], [-3.76, -23.469, 20.341], [-6.483, -38.6, 20.341], [-3.76, -33.556, 20.341], [-6.483, -28.513, 20.341], [-5.121, -20.947, 20.341], [-2.398, -36.078, 20.341], [-5.121, -31.034, 20.341], [-2.398, -25.991, 20.341], [-5.121, -22.629, 22.697], [-2.398, -37.759, 22.697], [-5.121, -32.716, 22.697], [-2.398, -27.672, 22.697], [-6.483, -20.107, 22.697], [-3.76, -35.237, 22.697], [-6.483, -30.194, 22.697], [-3.76, -25.15, 22.697], [-3.76, -20.107, 22.697], [-6.483, -35.237, 22.697], [-3.76, -30.194, 22.697], [-6.483, -25.15, 22.697], [-2.398, -22.629, 22.697], [-5.121, -37.759, 22.697], [-2.398, -32.716, 22.697], [-5.121, -27.672, 22.697]]}, "work_of_adhesion_is_capped": "The calculated work to part is larger than the metal's own work of cohesion, so the work of adhesion is the latter. The work to part is the interface's, and a margin of under about 0.1 J/m² doesn't settle which would break first.", "notes_on_the_results": {"warnings": ["The ceramic's top, from which the height is taken, is at its highest B, and 0.25 Å above the bare face's. Of the atoms in its outer 1 Å, 8 of 20 B have risen by 0.13 to 0.25 Å and 3 of 20 B have sunk by 0.11 Å. The rest have kept their heights within 0.1 Å.", "By PET-MAD's energies of known phases, these two would react, by 0.34 eV an atom. This is their contact before any new phase has grown."]}, "run_times": ["search of a film's placings with PET-MAD (184 atoms): 92 s on 16 vCPUs (Intel Xeon).", "r²SCAN+rVV10 relaxation of a slab, 5 runs (64 to 184 atoms): 42 to 657 s each on 16 vCPUs (AMD EPYC, Intel Xeon)."]}